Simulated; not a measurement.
{"formula": "NiAl2O4", "space_group": "Imma", "property": "a calculation that gave no result", "of": {"calculation": "a search for hops corrected by DFT", "settings": {"ion": "Ni", "by": "vacancy", "directions": 1}}, "method": {"name": "a search for hops corrected by DFT, for the crystal as relaxed in r²SCAN+U (U = 2.4 eV on Ni)", "program": "UPET 0.3.1, and the DFT code"}, "notes": ["The remaining notes are on the crystal's structure and ground state.", "In our tests on oxides of divalent Mn or Ni, the gap in r²SCAN with a U was mostly too narrow, by up to 1.8 eV.", "r²SCAN+U can choose the wrong magnetic order, or give one to a crystal that really has none."], "caution": "The crystal's structure or ground state is in some doubt; see the notes after the results.", "structure": {"cell": {"a": 5.693, "b": 5.859, "c": 7.938}, "sites": [["Ni", "4e", 0, 0.25, 0.634], ["Al", "4a", 0, 0, 0], ["Al", "4c", 0.25, 0.25, 0.25], ["O", "8h", 0, 0.0357, 0.2382], ["O", "8i", 0.2213, 0.25, 0.0096]], "relaxed_in": "r²SCAN+U (U = 2.4 eV on Ni)", "starting_structure": "a calculated one from the Materials Project"}, "ground_state": {"method": "r²SCAN+U", "program": "dft", "energy_above_hull_meV_per_atom": 61, "magnetic_order": "antiferromagnetic"}, "notes_on_the_results": {"notes": ["No barrier is given for Ni by vacancies, since DFT didn't settle the saddle in 10 steps from the learned potential's structure. The search ran in the learned potential PET-OMat, in a supercell of 56 atoms that repeats every 8.2 Å, with the crystal's lattice held. The vacancy is made by removing Ni²⁺, against a uniform background charge. As the potential relaxes it in this supercell, without DFT, the vacancy can rest in several forms. The lowest turned up only along one of the paths, and is spread out, with 2 Ni atoms off their sites in place of 3, whose sites span 5.69 Å. Another, which is 0.10 eV higher, is split, with one Ni between two empty sites that lie 3.39 Å apart (that Ni has 6 O at 2.03 to 2.14 Å and 6 Al at 2.85 to 2.92 Å). Another, which is 0.11 eV higher, is split, with one Ni between two empty sites that lie 3.62 Å apart (that Ni has 6 O at 2.05 to 2.11 Å and 6 Al at 2.86 Å). Another, which is 0.22 eV higher, is on a single site. In r²SCAN+U, the split vacancy of 3.62 Å is the lowest, and the split vacancy of 3.39 Å is 0.08 eV higher, the plain vacancy is 0.28 eV higher and the form that turned up along a path is 0.38 eV higher. Energies are counted from the vacancy's lowest form, and the potential's values, in the same supercell, are in brackets. Those values, all of the potential's other figures below and the lengths of the hops come from structures that the potential relaxed and DFT didn't. The potential's figures are counted from its own lowest form, which it puts 0.11 eV below the one that is lowest in r²SCAN+U. The vacancy's hop calculated in r²SCAN+U is one from the split vacancy of 3.39 Å to the split vacancy of 3.39 Å, in which 2 atoms move, but not in step, by 1.71 and 1.71 Å, with its saddle at 1.05 eV (0.81). DFT's steps broke off before they had settled the saddle at 1.05 eV, so that energy is only the last step's, and is no result. The potential's own energies, on structures that it relaxed and DFT didn't, give 0.81 eV in this supercell. Taken as they stand, DFT's give a path along a at 1.05 eV. That figure comes from a run that broke down, so it is no result. The potential's own figures are also in doubt, since the vacancy's forms shift against each other by 0.38 eV between supercells of 56 and 280 atoms. Within one search, any second potential only recalculates the energies, with no atom moved, and its figures aren't given here.", "The remaining notes are on the crystal's structure and ground state.", "The crystal's relaxation began in space group Fd-3m with 14 atoms in the primitive cell, and didn't keep that symmetry.", "The crystal lies 61 meV per atom above another structure of this formula, one from OQMD in space group P4_122."]}, "run_times": {"this_calculation": ["The learned potential PET-OMat, relaxations and nudged elastic bands for a vacancy's hops, then single points of the smaller cell in MACE-MPA-0 (55 atoms, at least 5 paths, minima and saddles relaxed again with 279 atoms): 4.7 min on 16 vCPUs (AMD EPYC).", "The learned potential PET-OMat, finite-difference Hessian to precondition DFT's steps, 5 runs (55 atoms): 33 to 39 s each on 4 vCPUs (Intel Xeon), summing to 3.0 min.", "r²SCAN+U single point, 22 runs (55 atoms, 1 k-point, spin-polarised, charged cell): 26 to 48 s each on 4 vCPUs (AMD EPYC), summing to 12 min.", "Together these used 2.3 vCPU-hours."]}}